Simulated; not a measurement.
{"formula": "Ba2CrO4", "space_group": "Pnma", "property": "surface energy and band edges", "of": {"face": "(1 0 0)", "termination": "Ba, with 3 O at 0.31 Å, Cr at 1.00 Å and BaO at 2.61 Å beneath it as cut"}, "method": {"name": "r²SCAN+U (U = 1 eV on Cr) on a slab", "program": "dft", "known_error": "Magnets with a gap are untested, and on ten faces of other crystals ionisation energies were on average 0.8 eV too low in r²SCAN and 0.4 eV off in HSE06, and up to 1.7 and 1.1 too low. No slab in those tests had a U."}, "notes": ["The slab was started in the crystal's magnetic order, and no other was tried at the face.", "The band edges are the crystal's own, and leave out the face's states in the gap.", "The moments are sizes, for each element's outermost atoms, however deep those lie. Each is within a sphere whose radius is about 0.4 of its atom's shortest bond, so a change in that bond at the face changes the value by that alone.", "The cut isn't flat, but goes round some atoms.", "In the slab's middle, the orbitals that have a U started from the crystal's own filling. Near its faces they went on from a thinner slab's, which had started from that too. The free atoms were slightly shaken. The outer ions' other fillings weren't searched, and one may lie lower.", "The slab is bare and stoichiometric. A learned potential (PET-OMat) chose its cut and starting positions, from which r²SCAN+U relaxed it, with its middle held. A reconstruction may have been missed.", "The remaining notes are on the crystal's structure and ground state.", "In our tests on oxides, the gap in r²SCAN with a U missed measured ones by 0.5 eV on average, and was about as often too wide as too narrow.", "r²SCAN+U can choose the wrong magnetic order, or give one to a crystal that really has none."], "caution": "The crystal's structure or ground state is in some doubt; see the notes after the results.", "values": {"surface_energy_J_per_m2": 0.8, "ionisation_energy_eV": 3.27, "electron_affinity_eV": 1.44, "gap_at_face_eV": 0.97, "filled_surface_states_above_valence_top_eV": 0.73, "empty_surface_states_below_conduction_bottom_eV": 0.13, "tensile_surface_stress_averaged_over_directions_N_per_m": 0.1, "outer_atoms_move_out_from_slab_middle_A": {"Ba": -0.09}, "moment_within_spheres_of_topmost_atoms_μB": {"Cr": 1.47}, "their_moment_within_spheres_in_the_crystal_μB": {"Cr": 1.48}}, "structure": {"cell": {"a": 7.637, "b": 5.9, "c": 10.526}, "sites": [["Ba", "4c", 0.0059, 0.25, 0.1961], ["Ba", "4c", 0.3494, 0.25, 0.9262], ["Cr", "4c", 0.2816, 0.25, 0.5783], ["O", "4c", 0.0107, 0.25, 0.9197], ["O", "4c", 0.1888, 0.25, 0.4217], ["O", "8d", 0.1915, 0.0046, 0.648]], "relaxed_in": "r²SCAN+U (U = 1 eV on Cr)", "starting_structure": "a calculated one from the Materials Project", "slab": {"atoms": 84, "thickness_A": 22.9, "surface_cell": {"a": 5.9, "b": 10.53, "gamma": 90.0}}}, "ground_state": {"method": "r²SCAN+U", "program": "dft", "energy_above_hull_meV_per_atom": 0, "magnetic_order": "ferrimagnetic", "kind_of_order_is_decided_in_this_method": false}, "notes_on_the_results": {"notes": ["A calculation of the band edges in HSE06 failed.", "The cut breaks 29.0 Ba–O (2.69 to 3.09 Å) bonds per nm², besides 6.4 Ba–O (3.48 Å) contacts, for the two new faces together.", "Another cut of this face gives 0.9 J/m².", "The remaining notes are on the crystal's structure and ground state.", "The magnetic order is undecided, since the lowest states are too close to rank with confidence.", "The gap depends on the order: in r²SCAN+U and on the same k-points, another state, with opposed spins and no net moment, has a gap that is 0.08 eV wider."]}, "run_times": {"this_property": ["The learned potential PET-OMat, first guess at the structure, which DFT may not use (28 atoms): 7 s on 4 vCPUs (AMD EPYC).", "The learned potential PET-OMat, screening and relaxations of candidate slabs, 4 runs: from 2.3 min (at most 96 atoms, 1 face) to 10 min (at most 96 atoms, 11 faces) on 16 vCPUs (Intel Xeon), summing to 19 min.", "r²SCAN+U relaxation in a fixed cell, 13 runs (spin-polarised): from 27 s (28 atoms, 32 k-points, 6 steps) to 6.0 min (84 atoms, 6 k-points, cell with vacuum, 8 steps) on 16 vCPUs, summing to 37 min.", "r²SCAN+U single point, 17 runs (spin-polarised): from 10 s (28 atoms, 6 k-points, cell with vacuum) to 5.3 min (84 atoms, 15 k-points, cell with vacuum) on 16 vCPUs, summing to 23 min.", "r²SCAN+U single point with band energies, 5 runs (spin-polarised): from 16 s (28 atoms, 18 k-points, bands at 1 k-point) to 7.3 min (84 atoms, 15 k-points, bands at 22 k-points, cell with vacuum) on 16 vCPUs, summing to 20 min.", "HSE06 single point with band energies (28 atoms, 18 k-points, bands at 2 k-points, spin-polarised): 83 s on 16 vCPUs (Intel Xeon).", "HSE06 single point (28 atoms, 6 k-points, spin-polarised, cell with vacuum): 23 min on 16 vCPUs (Intel Xeon).", "HSE06 single point, unfinished, 3 runs (56 atoms, 6 k-points, spin-polarised, cell with vacuum): 5.0 to 10 h each on 16 vCPUs, summing to 22 h.", "Together these used 379 vCPU-hours.", "These runs were for 4 cuts of its faces together."]}}